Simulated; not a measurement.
{"formula": "YbIn2S4", "space_group": "Cccm", "property": "a calculation that gave no result", "of": {"calculation": "an absorption spectrum with spin–orbit coupling", "settings": {"gap": "HSE06", "wavelength": 589, "thickness": 500}}, "method": {"name": "an absorption spectrum with spin–orbit coupling, for the crystal as relaxed in r²SCAN", "program": "dft"}, "notes": ["The remaining notes are on the crystal's structure and ground state.", "r²SCAN binds trivalent Yb too weakly, by about 0.6 eV for each Yb atom beyond its usual error, and divalent YbCl₂ by 0.4, in our tests against measurement. It also puts Yb's filled 4f levels too high, which narrows the gap of a compound of divalent Yb or closes it.", "The ground state's two gaps alone don't show whether spin–orbit coupling has inverted the bands."], "caution": "The crystal's structure or ground state is in some doubt; see the notes after the results.", "structure": {"cell": {"a": 6.573, "b": 10.042, "c": 10.129}, "sites": [["Yb", "4a", 0, 0, 0.25], ["In", "8l", 0.0043, 0.2844, 0], ["S", "8k", 0.25, 0.25, 0.1848], ["S", "8l", 0.2092, 0.9322, 0]], "relaxed_in": "r²SCAN", "starting_structure": "a calculated one from the Materials Project"}, "ground_state": {"method": "r²SCAN", "program": "dft", "energy_above_hull_meV_per_atom": 66, "magnetic_order": "none"}, "notes_on_the_results": {"notes": ["With spin–orbit coupling r²SCAN's bands have no gap, against 0.06 eV without it, and a metal's spectrum with the coupling hasn't been set up here.", "The remaining notes are on the crystal's structure and ground state.", "In r²SCAN, a gap as narrow as this crystal's is often half the real one, or less."]}, "run_times": {"this_calculation": ["r²SCAN single point (14 atoms, 32 k-points): 16 s on 4 vCPUs (AMD EPYC).", "r²SCAN+SOC single point with band energies (14 atoms, 96 k-points, with a search for the band edges over many further k-points): 7.4 min on 16 vCPUs (AMD EPYC).", "Together these used 2.0 vCPU-hours."]}}